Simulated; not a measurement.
{"formula": "Sr5BiAs2", "space_group": "I4/mcm", "property": "magnetic ground state among collinear orders", "method": {"name": "r²SCAN+rVV10", "program": "dft", "known_error": "On insulators without a U in our tests, it told rightly whether a magnet has a net moment or is an antiferromagnet in 124 of 135, missed measured ordered moments by 0.4 μB on average, and gave an order to 9 of 22 that really have none. Its competing phases and elements may have used any of our builds. Put on one zero, their energies agreed within 0.13 meV per atom in nine of ten, but about one magnetic run in fifty ended in another state."}, "notes": ["The moments are spins alone, and a site's is that within a sphere whose radius is about 0.4 of its atom's shortest bond.", "A label such as Sr2 counts that element's sites, in the structure's order.", "The values leave out spin–orbit coupling.", "Without spin–orbit coupling, the gap in r²SCAN+rVV10 of a compound of Pb, Bi or Po can be far wider than the real one, as it is in PbTe and Bi₂Te₃."], "caution": "Some of these results are doubtful; see the notes after them.", "structure": {"cell": {"a": 8.579, "c": 14.663}, "sites": [["Sr", "4c", 0, 0, 0], ["Sr", "16l", 0.1512, 0.6512, 0.1335], ["Bi", "4a", 0, 0, 0.25], ["As", "8h", 0.3433, 0.8433, 0]], "relaxed_in": "r²SCAN+rVV10", "starting_structure": "a guess, made by putting other elements into another crystal's structure, and relaxing or resizing it with learned potentials"}, "values": {"magnetic_order": "antiferromagnetic", "kind_of_order_is_decided_in_this_method": true, "net_moment_μB_per_formula_unit": 0.0, "site_moments_μB": {"Sr2": [0.04, -0.04, 0.03, -0.03], "As": [0.01, -0.01, 0.0]}, "list_of_orders": [{"order": "the ground state's order (spins opposed in none of the Sr2–Sr2 pairs at 3.91 Å and half at 4.17 Å)", "energy_meV_per_magnetic_atom": -5.6}, {"order": "spins opposed in all of the Sr2–Sr2 pairs at 3.91 Å and none at 4.17 Å", "energy_meV_per_magnetic_atom": -4.1}, {"order": "spins opposed in half of the Sr2–Sr2 pairs at 3.91 Å and half at 4.17 Å", "energy_meV_per_magnetic_atom": -3.9}, {"order": "spins opposed in all of the Sr2–Sr2 pairs at 3.91 Å and all at 4.17 Å", "energy_meV_per_magnetic_atom": -2.2}, {"order": "parallel spins", "energy_meV_per_magnetic_atom": 0}]}, "ground_state": {"method": "r²SCAN+rVV10", "program": "dft", "energy_above_hull_meV_per_atom": 0}, "notes_on_the_results": {"notes": ["By their coarse meshes of k-points, the list's energies can be several meV off.", "Spins are parallel out to 3.91 Å, and opposed in half of the Sr2–Sr2 pairs at 4.17 Å and in none at 4.29 Å. Each spin is spread over several atoms or lies between them. The spin density's absolute value adds up to 0.91 μB per formula unit, and the moments within atomic spheres, without their signs, to 0.15. The state that counts as parallel spins has a net moment of 1.00 μB per formula unit.", "This is the lowest state found from 18 collinear starts. The list's distances and energies, per magnetic atom, are from rougher runs with fewer k-points, on the structure relaxed from parallel spins. With the full k-points, and relaxed only where that promised a gain, this state lies 5.3 meV per magnetic atom below parallel spins. Relaxing this order promised next to no gain, so its structure is the one to which the parallel start relaxed. Most of the moment lies outside the spheres of the atoms that count as magnetic, so these energies aren't couplings between those atoms' spins. The list leaves out the starts that lost their opposed spins, or that were compared only on other k-points. The atoms that count as magnetic here are 4/5 of the Sr.", "The ground state's band edges weren't searched for again with spin–orbit coupling, so its gap with that may be too wide."]}}